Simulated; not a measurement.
{"material": "I4/m Zr₅Te₄(110) on P-3m1 Ta₂C(01-11)", "family": "joints between two conductors", "design": {"substrate": "Ta2C", "film": "Zr5Te4", "fit": 1}, "method": "One abrupt interface between two stoichiometric slabs in vacuum, at 0 K, with the film strained to the substrate. Indices are on the axes of each space group's standard setting. Each crystal was relaxed beforehand in r²SCAN+rVV10 in VASP. The learned potential PET-MAD ranked its faces and endings, and with D3 chose the arrangement, and but for magnetic metals and some other magnets set the film's thinning and inner displacements and each slab's far face, which DFT holds as they are. r²SCAN+rVV10 in our DFT code (PAW, 480 eV, dipole correction) relaxed up to 6 Å on each side of the interface, and the same atoms of each slab alone, for up to three pairs of endings. The values are those of the pair with the highest work of separation less the cost of its two cuts, which is the potential's less what the bare slabs gain in DFT.", "check_against_measurements": {"summary": "The works were compared with published values for 30 pairs. The 6 pairs of solid elements, whose values rest on estimated surface energies, were 0.27 J/m² off (root mean square), but the 24 of a metal on a carbide, nitride or boride, mostly measured as liquid drops and then raised by 28% (the median by which the solid metals' calculated surface energies exceed their liquids' measured surface tensions), were 1.3 J/m² too high on average, and their differences hardly beat predicting none (1.15 against 1.26 J/m²). The work functions of 41 faces, nearly all of elements, were 0.31 eV off, and 0.11 eV too low on average. Works between other compounds, and the distance, are unchecked. About a fifth of the library was added after this comparison: most of its magnets, ordered alloys and semimetals, every crystal of over 24 atoms, and those with Pr, Nd or a noble gas.", "properties": {"work of separation": {"bar": "missed, with an error in a change of 1.18 J/m², against a bar of 0.45 and 1.44 for predicting no change", "least_change_taken_as_resolved": "1.45 J/m²"}, "contact potential": {"bar": "missed, with an error in a change of 0.41 eV, against a bar of 0.30 and 0.82 for predicting no change", "least_change_taken_as_resolved": "0.45 eV"}}}, "warnings": ["Nothing tests how far the two crystals would react in time, or whether this interface could be grown. Other faces, endings or oxygen contents can give very different values."], "substrate": {"formula": "Ta2C", "space_group": "P-3m1", "lattice_lengths_A": [3.103, 3.103, 4.935], "face": "(01-11)", "cells_in_the_ending": 1, "outer_planes_before_relaxing": "TaC, Ta at 0.4 Å, TaC at 2.5 Å, Ta at 2.7 Å", "on_the_relaxed_bare_face": "each element's outermost atom lies at a depth of 0.0 Å for C and 0.1 Å for Ta", "bare_work_function_eV": 4.56}, "film": {"formula": "Zr5Te4", "space_group": "I4/m", "lattice_lengths_A": [10.804, 10.804, 3.87], "face": "(110)", "cells_in_the_ending": 1, "outer_planes_before_relaxing": "ZrTe, Te at 0.8 Å, Zr at 2.1 Å, Zr at 2.5 Å", "on_the_relaxed_bare_face": "each element's outermost atom lies at a depth of 0.0 Å for Te and 0.3 Å for Zr", "note": "The lattice lengths are the unstrained crystal's, and the bare levels the strained film's.", "bare_work_function_eV": 3.61}, "fit": "3 cells of Zr₅Te₄(110) on 5 of Ta₂C(01-11), with [1-13] along [5-1-4-3], in 87.2 Å² and 129 atoms; the film is strained by +1.5% and −3.2% in the plane and +1.1% along its normal", "values": {"work_of_separation_J_per_m2": 1.84, "shortest_distance_across_A": 2.37, "contact_potential_eV": -0.95}, "standard_errors": {}, "definitions": {"work_of_separation_J_per_m2": "The energy to part the interface into two relaxed slabs, with the film still strained.", "shortest_distance_across_A": "The shortest distance between an atom of the substrate and one of the film.", "contact_potential_eV": "The film's work function less the substrate's, on the bare faces that join."}, "search": ["the learned potential PET-MAD, with D3's dispersion, relaxed 32 placings, and has a work of separation of 2.06 J/m² for this one", "Ta₂C ends, before relaxing and in one cell of its face, in TaC, Ta at 0.4 Å, TaC at 2.5 Å, Ta at 2.7 Å", "Zr₅Te₄ ends, before relaxing and in one cell of its face, in ZrTe, Te at 0.8 Å, Zr at 2.1 Å, Zr at 2.5 Å"], "other_endings": [], "bonding": "shortest distance across 2.37 Å (Zr–C, the film's atom first); contacts within 1.17 times their covalent radii and 0.7 Å of both atoms' shortest: Zr–C 1.1 per nm² at 2.37 Å, Zr–Ta 3.4 per nm² at 2.74–3.36 Å, Te–Ta 10.3 per nm² at 2.82–3.46 Å", "structure": {"cell_A": [[-7.757, -5.619, 0.0], [7.757, -5.619, 0.0], [0.0, 0.0, 38.4]], "symbols": "Ta C Ta Ta C Ta Ta C Ta Ta C Ta Ta C Ta Ta C Ta Ta C Ta Ta C Ta Ta C Ta Ta C Ta Ta C Ta Ta C Ta Ta C Ta Ta C Ta Ta C Ta Ta C Ta Ta C Ta Ta C Ta Ta C Ta Ta C Ta Ta C Ta Ta C Ta Ta C Ta Ta C Ta Ta C Ta Te Zr Te Zr Zr Zr Te Zr Te Te Zr Te Zr Zr Zr Te Zr Te Te Zr Te Zr Zr Zr Te Zr Te Te Zr Te Zr Zr Zr Te Zr Te Te Zr Te Zr Zr Zr Te Zr Te Te Zr Te Zr Zr Zr Te Zr Te", "substrate_atoms": 75, "positions_from_the_learned_potential_A": [[-1.55, -4.56, 6.83], [6.21, -6.01, 6.78], [4.65, -7.5, 7.09], [6.21, -5.86, 9.09], [4.65, -7.38, 9.21], [-1.55, -3.29, 9.38], [4.65, -7.14, 11.39], [-1.55, -3.05, 11.58], [-3.1, -4.58, 11.77], [-1.55, -2.79, 13.77], [-3.11, -4.33, 13.95], [4.67, -5.89, 14.15], [-3.08, -4.2, 16.07], [-4.61, -5.7, 16.23], [-1.53, -1.58, 16.55], [1.55, -4.56, 6.83], [-6.2, -6.01, 6.78], [-0.0, -1.88, 7.09], [-6.21, -5.86, 9.09], [-0.0, -1.76, 9.21], [1.55, -3.29, 9.38], [0.0, -1.52, 11.39], [1.55, -3.05, 11.58], [-0.0, -4.58, 11.77], [1.57, -2.82, 13.75], [0.01, -4.35, 13.92], [-0.01, -0.25, 14.16], [-0.02, -4.2, 16.02], [-1.57, -5.7, 16.25], [1.59, -1.59, 16.37], [-4.65, -4.56, 6.83], [3.1, -6.01, 6.78], [1.55, -7.5, 7.09], [3.1, -5.86, 9.09], [1.55, -7.38, 9.21], [3.1, -8.91, 9.38], [1.55, -7.14, 11.39], [3.1, -8.67, 11.58], [-6.21, -4.58, 11.77], [3.09, -8.43, 13.78], [1.54, -9.97, 13.96], [1.59, -5.88, 14.04], [1.57, -9.79, 16.14], [0.02, -0.09, 16.43], [3.09, -7.15, 16.52], [4.66, -4.56, 6.83], [-3.1, -6.01, 6.78], [-4.65, -7.5, 7.09], [-3.1, -5.86, 9.09], [-4.65, -7.38, 9.21], [-3.1, -8.91, 9.38], [-4.65, -7.14, 11.39], [-3.1, -8.67, 11.58], [3.1, -4.58, 11.77], [-3.09, -8.45, 13.8], [3.13, -4.35, 13.97], [-4.67, -5.87, 14.06], [3.08, -4.23, 16.12], [1.51, -5.7, 16.22], [-3.09, -7.16, 16.39], [0.0, -10.18, 6.83], [0.0, -6.01, 6.78], [-1.55, -7.5, 7.09], [0.0, -5.86, 9.09], [-1.55, -7.38, 9.21], [-0.0, -8.91, 9.38], [-1.55, -7.14, 11.39], [-0.0, -8.67, 11.58], [6.21, -4.58, 11.77], [-0.01, -8.46, 13.75], [-1.55, -9.98, 14.01], [-1.57, -5.87, 14.02], [-1.55, -9.81, 16.22], [4.68, -5.71, 16.38], [-0.02, -7.16, 16.22], [-0.71, -3.72, 31.62], [1.45, -9.34, 31.26], [3.61, -7.47, 30.82], [-1.52, -1.85, 29.53], [-6.77, -5.59, 28.99], [-4.25, -3.72, 28.57], [-1.61, -3.73, 27.28], [0.5, -1.85, 26.54], [2.74, -7.46, 26.48], [-0.76, -1.87, 23.89], [1.47, -7.49, 23.83], [-4.15, -3.74, 23.16], [-1.52, -3.72, 21.79], [1.02, -1.86, 21.33], [3.54, -7.52, 20.94], [-1.64, -1.84, 19.49], [0.57, -3.58, 18.8], [-4.81, -3.77, 18.7], [-0.71, -7.47, 31.62], [1.45, -1.85, 31.26], [-4.15, -5.59, 30.82], [-1.52, -5.6, 29.53], [0.98, -3.72, 28.99], [-4.25, -7.46, 28.57], [-1.61, -7.48, 27.28], [0.5, -5.59, 26.54], [-5.01, -5.58, 26.48], [-0.76, -5.62, 23.89], [-6.28, -5.62, 23.83], [-4.15, -7.46, 23.15], [-1.51, -7.52, 21.78], [1.01, -5.63, 21.4], [-4.17, -5.57, 20.92], [-1.48, -5.62, 19.58], [0.56, -7.67, 18.83], [-4.81, -7.48, 18.85], [7.05, -5.6, 31.62], [1.45, -5.59, 31.26], [3.61, -3.72, 30.82], [-1.52, -9.35, 29.53], [0.98, -7.47, 28.99], [3.5, -5.59, 28.57], [6.15, -5.61, 27.28], [0.5, -9.34, 26.54], [2.74, -3.71, 26.48], [-0.76, -9.37, 23.89], [1.47, -3.74, 23.83], [3.6, -5.63, 23.16], [6.23, -5.63, 21.8], [1.02, -9.39, 21.32], [3.58, -3.73, 20.99], [-1.65, -9.43, 19.49], [-7.2, -5.62, 18.77], [2.72, -5.58, 18.97]], "relaxed_positions_A": [[-1.55, -4.56, 6.83], [6.21, -6.01, 6.78], [4.65, -7.5, 7.09], [6.21, -5.86, 9.09], [4.65, -7.38, 9.21], [-1.55, -3.29, 9.38], [4.65, -7.14, 11.39], [-1.55, -3.05, 11.58], [-3.1, -4.58, 11.77], [-1.56, -2.78, 13.75], [-3.11, -4.33, 13.94], [4.67, -5.9, 14.13], [-3.08, -4.19, 16.06], [-4.61, -5.69, 16.24], [-1.53, -1.56, 16.54], [1.55, -4.56, 6.83], [-6.2, -6.01, 6.78], [-0.0, -1.88, 7.09], [-6.21, -5.86, 9.09], [-0.0, -1.76, 9.21], [1.55, -3.29, 9.38], [0.0, -1.52, 11.39], [1.55, -3.05, 11.58], [0.0, -4.58, 11.77], [1.57, -2.8, 13.73], [0.01, -4.34, 13.9], [0.0, -0.26, 14.16], [-0.01, -4.18, 16.02], [-1.56, -5.66, 16.26], [1.59, -1.58, 16.36], [-4.65, -4.56, 6.83], [3.1, -6.01, 6.78], [1.55, -7.5, 7.09], [3.1, -5.86, 9.09], [1.55, -7.38, 9.21], [3.1, -8.91, 9.38], [1.55, -7.14, 11.39], [3.1, -8.67, 11.58], [-6.21, -4.58, 11.77], [3.09, -8.41, 13.77], [1.55, -9.97, 13.95], [1.59, -5.88, 14.04], [1.57, -9.79, 16.14], [0.02, -0.07, 16.44], [3.07, -7.14, 16.53], [4.66, -4.56, 6.83], [-3.1, -6.01, 6.78], [-4.65, -7.5, 7.09], [-3.1, -5.86, 9.09], [-4.65, -7.38, 9.21], [-3.1, -8.91, 9.38], [-4.65, -7.14, 11.39], [-3.1, -8.67, 11.58], [3.1, -4.58, 11.77], [-3.09, -8.43, 13.78], [3.12, -4.35, 13.95], [-4.66, -5.88, 14.07], [3.08, -4.22, 16.08], [1.53, -5.68, 16.2], [-3.07, -7.13, 16.43], [0.0, -10.18, 6.83], [0.0, -6.01, 6.78], [-1.55, -7.5, 7.09], [0.0, -5.86, 9.09], [-1.55, -7.38, 9.21], [-0.0, -8.91, 9.38], [-1.55, -7.14, 11.39], [0.0, -8.67, 11.58], [6.21, -4.58, 11.77], [-0.0, -8.45, 13.74], [-1.55, -9.98, 14.0], [-1.56, -5.87, 14.04], [-1.54, -9.81, 16.19], [4.67, -5.69, 16.36], [-0.02, -7.14, 16.24], [-0.8, -3.74, 31.68], [1.36, -9.35, 31.33], [3.52, -7.48, 30.89], [-1.61, -1.87, 29.6], [-6.86, -5.61, 29.06], [-4.34, -3.73, 28.64], [-1.7, -3.74, 27.35], [0.41, -1.86, 26.61], [2.65, -7.47, 26.55], [-0.85, -1.89, 23.96], [1.39, -7.5, 23.9], [-4.24, -3.76, 23.2], [-1.62, -3.74, 21.84], [0.93, -1.87, 21.38], [3.49, -7.53, 20.98], [-1.68, -1.85, 19.56], [0.48, -3.58, 18.81], [-4.94, -3.77, 18.75], [-0.8, -7.48, 31.68], [1.36, -1.86, 31.33], [-4.24, -5.61, 30.89], [-1.61, -5.61, 29.6], [0.89, -3.73, 29.06], [-4.34, -7.47, 28.64], [-1.7, -7.49, 27.35], [0.41, -5.61, 26.61], [-5.1, -5.6, 26.55], [-0.85, -5.63, 23.96], [-6.37, -5.63, 23.9], [-4.25, -7.47, 23.19], [-1.63, -7.51, 21.85], [0.93, -5.65, 21.46], [-4.21, -5.59, 20.92], [-1.52, -5.63, 19.62], [0.46, -7.71, 18.87], [-4.95, -7.49, 18.89], [6.96, -5.61, 31.68], [1.36, -5.61, 31.33], [3.52, -3.73, 30.89], [-1.61, -9.36, 29.6], [0.89, -7.48, 29.06], [3.41, -5.6, 28.64], [6.06, -5.62, 27.35], [0.41, -9.35, 26.61], [2.65, -3.72, 26.55], [-0.85, -9.38, 23.96], [1.39, -3.76, 23.9], [3.52, -5.64, 23.22], [6.14, -5.64, 21.88], [0.95, -9.38, 21.38], [3.5, -3.75, 21.01], [-1.69, -9.43, 19.62], [-7.31, -5.62, 18.77], [2.61, -5.61, 19.0]], "largest_force_eV_per_A": 0.032}, "run_times": ["structure search with the learned potential PET-MAD and D3 (129 atoms): 121 s on 16 vCPUs (Intel Xeon).", "r²SCAN+rVV10 relaxation of a slab in our DFT code, 3 runs (54 to 129 atoms): 55 to 457 s each on 16 vCPUs (AMD EPYC).", "r²SCAN+rVV10 single point of a slab in our DFT code, 3 runs (54 to 129 atoms): 38 to 373 s each on 16 vCPUs (AMD EPYC, Intel Xeon)."]}